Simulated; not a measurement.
{"formula": "Ba2Pd(PO4)2", "space_group": "C2/m", "property": "Seebeck coefficient against doping and temperature", "of": {"carriers": "holes"}, "method": {"name": "Boltzmann equation at a constant relaxation time, on r²SCAN's bands with spin–orbit coupling", "program": "The DFT code and BoltzTraP2 26.3.1", "known_error": "In our only tests with gaps over 1 eV in r²SCAN, on three oxides and TiCoSb, whose gaps reach 2.2 eV, it fell short of all 14 measured coefficients, typically by a third."}, "notes": ["BoltzTraP2 interpolated the bands from 193 k-points that symmetry leaves distinct, and misses further points near the edges by about 1 meV.", "Each mass is that of one parabolic band with as many holes and the same conductivity or Seebeck coefficient.", "While one sign of carrier conducts, the coefficient depends on how the relaxation time changes with energy, and not on its length. The second set of values has scattering in proportion to the density of states, which in doped crystals missed measurements by more, nearly always falling short, and sometimes had the wrong sign.", "Doping only moves the Fermi level in the static crystal's bands, which is crude at 10²¹ per cm³. Phonon drag and polarons are left out, and whether the crystal can be so doped or so heated isn't calculated.", "The remaining notes are on the crystal's structure and ground state.", "In our tests on compounds of Rh, Ir, Pd, Pt or Au with oxygen or a halogen, the gap in r²SCAN was typically 30 to 50% narrower than HSE06's, which may itself be too wide."], "caution": "Some of these results are doubtful; see the notes after them.", "structure": {"cell": {"a": 12.248, "b": 5.196, "c": 6.909, "beta": 104.83}, "sites": [["Ba", "4i", 0.3283, 0, 0.2867], ["Pd", "2a", 0, 0, 0], ["P", "4i", 0.3644, 0, 0.7949], ["O", "4i", 0.2446, 0, 0.6554], ["O", "4i", 0.453, 0, 0.6777], ["O", "8j", 0.1274, 0.2598, 0.0648]], "relaxed_in": "r²SCAN", "starting_structure": "a calculated one, made by putting other elements into a structure from the Materials Project or the Crystallography Open Database and relaxing it with the learned potential PET-OMat"}, "values": {"net_doping_per_cm3": [1e+18, 1e+19, 1e+20, 1e+21], "seebeck_coefficient_microvolt_per_K": {"300 K": [753, 555, 356, 149], "600 K": [782, 583, 384, 179], "900 K": [797, 599, 400, 196]}, "seebeck_coefficient_with_scattering_by_density_of_states_microvolt_per_K": {"300 K": [789, 591, 392, 185], "600 K": [800, 602, 402, 193], "900 K": [801, 603, 404, 197]}, "seebeck_coefficient_by_axis_microvolt_per_K": {"best conducting": {"300 K": [755, 556, 357, 150], "600 K": [782, 583, 384, 179], "900 K": [796, 598, 399, 196]}, "second": {"300 K": [723, 524, 327, 134], "600 K": [789, 591, 392, 197], "900 K": [825, 627, 429, 232]}, "third": {"300 K": [684, 486, 285, 67], "600 K": [747, 549, 351, 164], "900 K": [804, 606, 409, 220]}}, "conductivity_over_relaxation_time_1e18_per_ohm_m_s": {"300 K": [0.0056, 0.056, 0.56, 5.5], "600 K": [0.0052, 0.051, 0.51, 5.0], "900 K": [0.0043, 0.043, 0.43, 4.1]}, "conductivity_over_relaxation_time_by_axis_1e18_per_ohm_m_s": {"best conducting": {"300 K": [0.016, 0.16, 1.6, 16], "600 K": [0.015, 0.15, 1.5, 15], "900 K": [0.013, 0.13, 1.3, 12]}, "second": {"300 K": [0.00025, 0.0025, 0.024, 0.21], "600 K": [0.00021, 0.0021, 0.021, 0.2], "900 K": [0.00019, 0.0019, 0.019, 0.19]}, "third": {"300 K": [0.00016, 0.0016, 0.015, 0.099], "600 K": [9.1e-05, 0.00091, 0.0088, 0.071], "900 K": [7.2e-05, 0.00072, 0.0071, 0.065]}}, "undoped_seebeck_coefficient_microvolt_per_K": {"900 K": -468}, "undoped_seebeck_coefficient_with_scattering_by_density_of_states_microvolt_per_K": {"900 K": -717}, "undoped_seebeck_coefficient_by_axis_microvolt_per_K": {"best conducting": {"900 K": -474}, "second": {"900 K": 162}, "third": {"900 K": 107}}, "undoped_conductivity_over_relaxation_time_1e18_per_ohm_m_s": {"900 K": 0.00014}, "undoped_conductivity_over_relaxation_time_by_axis_1e18_per_ohm_m_s": {"best conducting": {"900 K": 0.00041}, "second": {"900 K": 3.1e-06}, "third": {"900 K": 1.4e-06}}, "undoped_carriers_of_each_sign_per_cm3": {"900 K": 9300000000000000.0}, "fermi_level_below_the_valence_band_top_eV": {"300 K": [-0.18, -0.12, -0.06, 0.01], "600 K": [-0.39, -0.27, -0.15, -0.01], "900 K": [-0.61, -0.43, -0.25, -0.06]}, "conductivity_mass_in_electron_masses": {"300 K": [5.0, 5.0, 5.0, 5.1], "600 K": [5.5, 5.5, 5.5, 5.7], "900 K": [6.5, 6.5, 6.5, 6.9]}, "seebeck_mass_in_electron_masses": {"300 K": [7.5, 7.5, 7.4, 6.0], "600 K": [4.7, 4.6, 4.6, 4.0], "900 K": [3.5, 3.5, 3.5, 3.1]}, "highest_power_factor_over_relaxation_time_1e10_W_per_m_K2_s": {"300 K": 13, "600 K": 16, "900 K": 16}, "doping_at_that_power_factor_per_cm3": {"300 K": 7e+20, "600 K": 9e+20, "900 K": 1e+21}, "seebeck_coefficient_at_that_power_factor_microvolt_per_K": {"300 K": 185, "600 K": 190, "900 K": 196}, "gap_of_these_bands_eV": 1.91}, "ground_state": {"method": "r²SCAN", "program": "dft", "energy_above_hull_meV_per_atom": 6, "magnetic_order": "none"}, "notes_on_the_results": {"notes": ["The holes are so heavy that they may hop rather than move in bands, which the calculation assumes.", "The bands have a gap of 1.91 eV, against a gap of 1.93 eV without spin–orbit coupling.", "Within 0.3 eV of their top, the valence bands have maxima at the zone-boundary point k = (0.5, 0.5, 0) (one valley) and at a point near k = (0.99, 0.42, −0.5) (2 valleys, 0.21 eV lower). Here k is in the reciprocal axes of the conventional cell. Valleys with a barrier of under 15 meV between them count as one.", "The undoped values hang on the gap, and the coefficient above all on the assumption that electrons and holes have the same relaxation time. At 900 K they hold only for a perfect crystal, since a real one's defects can outnumber so few carriers. At 900 K the coefficient can be tens of μV/K off, since the sums count no state over 18 kT from the Fermi level. At 300 and 600 K the gap is too wide for the sums to give them.", "The values without an axis are for grains of all orientations side by side. In so low a symmetry the axes are the conductivity's principal ones, which are found anew at each doping and temperature. It can conduct under 5% as well along the second and along the third as it does at best, so the coefficient there is of little use.", "The highest power factor is sought among the dopings of 10¹⁷ to 10²¹ per cm³ that give the coefficient the carriers' own sign, and leave the Fermi level within 0.5 eV of the gap. At 900 K it is still rising at one of those limits."]}, "run_times": {"this_property": ["r²SCAN+SOC single point with band energies, 2 runs (13 atoms, 48 k-points): 21 s (bands at 57 k-points) and 36 s (bands at 156 k-points) on 16 vCPUs (AMD EPYC).", "BoltzTraP2, band interpolation and Boltzmann transport (13 atoms, 5 bands, 193 irreducible k-points): 4 s on 4 vCPUs (AMD EPYC).", "BoltzTraP2, band interpolation and search for valleys (13 atoms, 5 bands, 193 irreducible k-points): 2 s on 4 vCPUs (AMD EPYC).", "Together these used 16 vCPU-minutes."]}}